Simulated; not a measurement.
{"film": "Rh", "face": "Rh(100)", "precursor": "Rh(C2H4)2Cp", "co_reactants": ["CH3OH"], "abbreviations": {"CpH": "cyclopentadiene, C5H6", "Cp": "cyclopentadienyl, C5H5"}, "about": "A calculated cycle of thermal atomic layer deposition (ALD), in growth on one face of the film itself, so it says nothing of nucleation on another material. Its values are calculated, and use a measurement only where they say so. The precursor and the process may never have been tried, and volatility wasn't calculated. * marks an adsorbed species, (g) a gas and (s) a solid. Formulas show which atoms are joined, and no multiple bonds.", "caveat": "In rev-vdW-DF2's tests of this slab with Cl, CO and an adatom, a finer k-mesh than the energies' moved an energy of adsorption by up to 0.01 eV (0.6%), a wider cell (where the site was the same) by 0.007 eV (0.4%), and more held layers by 0.02 eV (1.1%), where the percentages are of those energies' mean size.", "series": ["Thermal ALD on Rh(100) with CH3OH, in which the metal's precursor changes", "Thermal ALD on Rh(100) from Rh(C2H4)2Cp, in which the co-reactant changes", "Thermal ALD from Rh(C2H4)2Cp and CH3OH, in which the film or its face changes"], "conditions": "Rh(C2H4)2Cp at 10 Pa for 2 s, then CH3OH at 100 Pa for 10 s, each followed by 5 s in vacuum.", "method": {"slab": "The slab was cut from the crystal at rev-vdW-DF2's lattice (a = 3.811 Å), and is 7.6 Å thick, with its lowest 60% of atoms held. In rev-vdW-DF2 its surface energy is 14% above that of the lowest face that was tried, (111).", "dft": "Plane-wave PAW DFT in our DFT code. Each adsorbed fragment and each step was calculated alone on a slab about 11 to 14 Å wide. Learned potentials proposed poses and paths, and rev-vdW-DF2 gave the structures and the adsorbates' harmonic vibrations. r²SCAN+rVV10, optB88-vdW and RPBE are single points on those. optB88-vdW is close kin to rev-vdW-DF2, so their agreement shows little. RPBE has no dispersion, and can leave a molecule unbound on those structures, which acts as a false barrier to its landing, so its kinetics means little for bulky precursors.", "network": "The steps were listed by rule: the loss of each ligand, the scissions of small fragments, chosen transfers of H and of ligands, and the ways to volatile products. A step outside that list may be faster. A metal complex or silane that any of our cycles doses is taken only in the pose in which it lands, even where a step makes it on the face. Some have a form that is lower by 0.2 to about 2 eV, so such a step can be far too slow. A larger ligand breaks down only by the one or two routes that a rough search with the learned potential PET-MAD found easiest, and takes H in one order. That choice matters: for one Ru precursor, adding other cycles' carbon fragments cut the growth 7 to 600 times, and the precursor's own deposition thousands of times.", "rates": "Harmonic transition-state theory, on the adsorbates' own modes less a saddle's lowest, with those under 50 cm⁻¹ raised to that, and ideal gases with their full entropy. There's no tunnelling, and equivalent paths count once. Diffusion and a molecule's landing in its adsorbed state are assumed to have no barrier. An atom joins or leaves a solid, with no barrier, as a bare adatom. On a flat face a lone one usually lies well above the solid, so the last ligand may leave more easily at a real step or island. A metal atom can also do so with one of the face's O, as at a kink, and in a further run with one halogen. Either can give etching, which may or may not be real. Where DFT's layers of a compound film's own elements, or of Al or Zn, gather into islands, atoms also pass straight between those and the solids, which can speed etching as well as growth, though a step's values are a lone adatom's. Other atoms first have to leave theirs.", "simulation": "Our own mean-field rate equations, with 15 sites a nm² and nothing fitted to measurements, ran from the clean face for up to 100 cycles. Residues can go on building up for thousands, so even a growth that isn't marked as still changing may later fall, or stop. By-products never return, one with a metal, Si or B but no C or H leaves no faster than its vapour pressure in that functional allows (where it isn't also a reactant, and the calculated solids and 100 Pa of O2 can make it up; RPBE's is often many powers of ten above the others', and can give false etching), and the face keeps its structure. In a cycle, residues stay on top and block the face, and a solid that their chemical potentials favour is only noted. The precursor was also run by itself, on the steps that all its cycles on this face share, and once more with its metal's carbides, nitrides, oxides and phosphides free to grow and one atomic layer of the film within reach. Any carbon of its own can also become graphite, with no barrier, in a third such run, and in no other. In those three its own O, and its N except on a nitride, are crowded as its other fragments are. No other solid has a surface of its own, so the model can miss the growth of an oxide that ends a real window. The cycles ended sooner only where they repeated exactly, or were very slow to integrate. Any others are marked as still changing if their deposit varied by over 5% plus 0.005 atoms a nm² in the last 30, unless they swing. A swing's mean can depend on the time steps. Bare foreign adatoms that are under 1e-20 a site name no solid, unless the face also holds islands of them, or bare carbon chains.", "crowding": "A fragment's binding weakens as in DFT's layers of it, or of one with the same two or more atoms other than H, and steeply beyond the densest, which a small cell can make too sharp for a large ligand. Any other, and NH3, is raised by the layer's spreading pressure times its van der Waals footprint, and if it's volatile by at most its binding. Any attraction in DFT's layers is left out, unless single atoms gather into islands. A gas with a calculated vapour pressure counts as volatile above 1e-4 Pa, a sharp switch that can itself start or stop the growth. Only this cycle's own layers lend their curves, so another cycle on this face may crowd the same fragment differently. A molecule that may lie on top of the layer takes almost no room, so one that evaporates slowly can pile up past a layer. A metal complex's saddle is raised as its reactants are, and any other by the mean of its two sides. There are no hydrogen bonds between unlike species, so NH3 and H2O are hindered too much. In 5678 of our rev-vdW-DF2 calculations of a fragment or a saddle in a layer of another, made after this rule was chosen, the mean rise was 0.52 eV, and 0.80 eV by this rule, whose mean error was 0.50 eV (77% of the rises' mean size). 40% of those layers were of O, CO, Cl or F, and 75% on pure metals. A full layer can jam, since a step's products need their whole size in it, which can give a false lack of growth. Growth can be very sensitive to those sizes: making one residue 7% smaller cut one cycle's a hundredfold, and giving fragments that differ only in H their own sizes, in place of one, moved some onsets by over 200 K, in several functionals alike. The model also assumes that H crowds only H, that bare metal atoms crowd only each other, that a co-reactant's own O, N, halogen, Si, B, Al or Zn species crowd only each other (but for O beside a halide or oxide precursor), and that all the rest crowd each other. In DFT's layers those groups do crowd each other. The assumption stands in for a real layer's defects and for reactions on top of it, so the groups' amounts can add up to more than a real face holds. One further run has a single group. Where a layer was calculated in two cells, and its lone fragment binds more strongly in the wider one than in the narrower, that gain is left out, as is any smaller repulsion."}, "checks_against_measurements": ["This model missed our pass mark against published processes (70% of each outcome right, and temperatures within 50 K, better than guessing their median and 75% in order). So did an earlier version, whose cases guided its changes. It ran at its own doses, on flat faces, and is fitted to no case, but wasn't built blind to any. Growth counted, self-limited or not, at any temperature that the paper tried, unless one foreign solid stayed favoured. The figures are rev-vdW-DF2's. Its new cases are too few for a pass. Of 6 processes that grew the metal, it grew it in 3, but all of those are just old cases with one more dose. In 6 that grew an oxide or a nitride, it grew no metal, but nothing else either. For 7 precursors, its temperatures of decomposition were a mean 219 K from the published ones (42% of the absolute temperature; +162 K with its sign), or 120 K (23%; +40 K) if their carbon can become graphite, against 85 K for guessing their median. Many of the published ones are only upper bounds, and one is disputed. On the old cases, which are no test of the changes, it grew the metal in 19 of the 24 that did (RPBE in 4, and rev-vdW-DF2 in 2 if every adsorbate crowds every other), and wrongly in 3 of the 11 that didn't. It was off by 78 K (16%; +58 K) in 18 lowest reported temperatures of growth, against 47 K for guessing, and by 267 K (50%; +255 K) in 8 of decomposition, or 126 K (24%; +37 K) with graphite, against 86 K. Temperatures outside 50 to 650 °C count as those ends, and without graphite 9 of the 15 precursors didn't decompose below 650 °C. Most of the processes that grew the metal burn the ligands of Ru, Rh or Ir, and none confirms the model's growth from a chloride, or of a silicide or an aluminide.", "The model also missed our pass mark on published processes for Co, Cu, Ni, Pt, W and four nitrides, with no silicide or aluminide among them. They were listed beforehand, but the model was then changed after runs on closely related cycles, and a few weren't calculated. In rev-vdW-DF2 it grew the metal in 13 of 15 that did (7 if every adsorbate crowds every other, and 4 in RPBE), though two of those were only a Cu precursor's own decomposition. The count stayed at 13 until more of nitrogen's steps were added, which made it 14, but that came after these results had been seen, so the gain is no test. It grew the metal in just 2 of 12 more that had been set aside as poorer tests. It grew a conducting nitride in 2 of 10 that did, and only from 450 °C. Of 28 that gave an oxide, another nitride or nothing, it wrongly grew the conductor in 11 (4 with that crowding), and nothing in 14. With O₂ or O₃ as the only co-reactant, all 12 processes of Co, Cu, Ni and W really gave oxides, but it gave the metal in 7. It was off by a mean 122 K (23% of the absolute temperature; +89 K with its sign) in 11 lowest reported temperatures of growth, most of all on the nitrides, against 79 K for guessing their median. In 11 temperatures of decomposition, many only bounds and none on Cu or Ni, it was off by 264 K (51%; +264 K), or 135 K (26%; +84 K) with graphite, against 66 K. Those figures count as 650 °C the 2 that didn't grow below that, and the 7 that didn't decompose (1 with graphite).", "Against the tabulated enthalpies of 26 whole reactions of 12 precursors (halides, carbonyls and RuO₄), for each molecule of precursor, the mean absolute error was 1.57 eV (47% of the mean size) in rev-vdW-DF2, 1.59 (47%) in r²SCAN+rVV10, 1.94 (57%) in optB88-vdW and 1.76 (52%) in RPBE. Every one was too far uphill in every method, so the methods' spread doesn't show this error. VASP repeated three of them in all but RPBE, and was a further 0.05 to 0.36 eV uphill (2% to 13% of the error). In rev-vdW-DF2, 93 differences between them of over 0.3 eV (5.1 on average) were 15% off, and 95% had the right sign. So rev-vdW-DF2 missed our pass mark (0.5 eV and 15%). For 3 that burn two precursors' ligands, the mean absolute error was 5.53 eV (8.9% of the mean size) in rev-vdW-DF2, 4.46 (7.1%) in r²SCAN+rVV10, 5.67 (9.1%) in optB88-vdW and 4.88 (7.8%) in RPBE. So rev-vdW-DF2 missed our pass mark (the same).", "Against 15 barriers of small molecules on Ru, Rh, Ir and NiAl, derived from measurements (three are those of functionals that match molecular beams, one of them RPBE), the mean absolute error was 0.41 eV (46% of the mean size) in rev-vdW-DF2, 0.50 (55%) in r²SCAN+rVV10, 0.35 (39%) in optB88-vdW and 0.16 (18%) in RPBE. On average rev-vdW-DF2 put the 7 from the gas 0.56 eV (77%) too low, the 5 splittings on the surface 0.29 eV (31%) too low and the 3 recombinations 0.28 eV (22%) too high. In rev-vdW-DF2, 29 differences between them of over 0.2 eV (0.87 on average) were 58% off, and 86% had the right sign. So rev-vdW-DF2 missed our pass mark (0.2 eV and 25%, with differences under 50% off and 85% right in sign). RPBE met it. Trends between faces are barely tested. No measured case had a halogen, a precursor or a large ligand, or was on Mo or a silicide.", "Against 9 binding energies of H, O and small molecules on Ru, Rh and Ir, derived from measurements, the mean absolute error was 0.33 eV (29% of the mean size) in rev-vdW-DF2, 0.49 (43%) in r²SCAN+rVV10, 0.33 (29%) in optB88-vdW and 0.29 (25%) in RPBE. In rev-vdW-DF2, all of them were too strong. RPBE's error is mostly that of NH₃ and two alkanes, which it binds too weakly or not at all. In rev-vdW-DF2, 7 differences between them of over 0.2 eV (0.61 on average) were 25% off, and 100% had the right sign. So rev-vdW-DF2 missed our pass mark (0.2 eV and 25%, with differences under 50% off and 85% right in sign). Trends between faces are barely tested. No measured case had a halogen, a precursor or a large ligand, or was on Mo or a compound."], "this_network": {"fragments": 80, "steps": {"with a saddle": 110, "with no saddle on their lowest proposed path": 1, "with an estimated top": 2}, "layers": 13}, "how_steps_are_given": "Each functional's list is the reaction energy and the barrier (electronic, in eV), and log10 of the rate constant per second at 200, 300 and 400 °C. All are for the bare face, and count from reactants that lie apart, so crowding changes them. A rate is the constant times each reactant's coverage, and a landing's is for one site at its dose's pressure. The bonds and the prefactor are rev-vdW-DF2's, and the prefactor goes with the electronic barrier at 300 °C. The lists of fastest steps rank only scissions, chosen transfers and desorption, and not additions or most other reverse steps, which may be faster.", "cycle": {"simulation": "rev-vdW-DF2's at 400 °C", "outcome": "no growth of Rh, with solid C favoured", "route": "A closed route for one unit of film, which doesn't run at any useful rate. It's pieced together from the commonest steps in any of that simulation's cycles, with a preference for taking up a co-reactant and for ordinary by-products.", "net": {"reaction": "Rh(C2H4)2Cp(g) + 1/2 CH3OH(g) → Rh(s) + CpH(g) + 2 C2H4(g) + 1/2 HCHO(g)", "electronic energy, and free energy at 200, 300 and 400 °C with each gas at 1 bar, in eV": {"rev-vdW-DF2": [0.89, -0.76, -1.07, -1.38], "r²SCAN+rVV10": [1.14, -0.51, -0.82, -1.12], "optB88-vdW": [0.8, -0.86, -1.17, -1.47], "RPBE": [0.54, -1.12, -1.43, -1.73]}, "agreement": "The functionals agree on the sign at 300 °C, where they differ by up to 0.61 eV, or 54% of its mean size.", "by_other_methods": {"about": "Enthalpy at 298 K, partly from measurement. The gases and the solid's free atoms are in each method, in Gaussians, with rev-vdW-DF2's vibrations. The atoms condense by their elements' measured enthalpies of sublimation (CRC Handbook, 2000), and a compound forms from its elements in rev-vdW-DF2. It has no spin–orbit coupling, whose lowering of a heavy atom would put deposition further downhill. No rate or simulation uses it. Against the tabulated enthalpies of 12 reductions of gaseous halides and oxides by H₂, the mean absolute error was 0.46 eV (20% of the mean size) in ωB97M-V, 0.55 (23%) in ωB97M(2) and 0.35 (15%) in CCSD(T). So ωB97M-V missed our pass mark (0.5 eV and 15%). On the 26 reactions by which the slabs' methods were checked, the mean absolute error was 0.72 eV (21% of the mean size) in ωB97M-V, 0.85 (25%) in ωB97M(2) and 0.32 (9.4%) in CCSD(T). On the 3 that burn ligands, the mean absolute error was 1.68 eV (2.7% of the mean size) in ωB97M-V, 1.68 (2.7%) in ωB97M(2) and 0.32 (2.1%) in CCSD(T) (on the 1 that gave a value). No scored case had Rh or Ir.", "enthalpy_at_25_°C_eV": {"CCSD(T)": 0.68, "ωB97M-V": 0.23, "ωB97M(2)": 0.95}}}, "doses": [{"dose": "Rh(C2H4)2Cp", "sum": "Rh(C2H4)2Cp(g) + 1/2 CCHCHC* → Rh(s) + CpH(g) + 2 C2H4(g) + 2 C*", "steps": [{"step": "Rh(C2H4)2Cp(g) → Rh(C2H4)2(Cp)*", "rev-vdW-DF2": [-3.41, 0.0, 3.7, 3.7, 3.7], "r²SCAN+rVV10": [-4.07, 0.0, 3.7, 3.7, 3.7], "optB88-vdW": [-3.25, 0.0, 3.7, 3.7, 3.7], "RPBE": [-0.74, 0.0, 3.7, 3.7, 3.7]}, {"step": "Rh(C2H4)2(Cp)* → Rh(C2H4)(Cp)* + C2H4*", "rev-vdW-DF2": [-0.97, 0.03, 12.9, 12.9, 12.8], "r²SCAN+rVV10": [-1.02, 0.01, 13.0, 13.0, 12.9], "optB88-vdW": [-0.99, 0.03, 12.9, 12.8, 12.8], "RPBE": [-0.92, 0.23, 10.8, 11.1, 11.3], "bonds_at_the_saddle": "Rh–C 2.72 Å", "log10_prefactor": 13.1}, {"step": "Rh(C2H4)(Cp)* → Rh(Cp)* + C2H4*", "rev-vdW-DF2": [0.23, 0.64, 6.0, 7.2, 8.0], "r²SCAN+rVV10": [0.38, 0.7, 5.3, 6.6, 7.5], "optB88-vdW": [0.1, 0.6, 6.4, 7.5, 8.3], "RPBE": [-0.54, 0.61, 6.3, 7.5, 8.3], "bonds_at_the_saddle": "Rh–C 3.10 Å", "log10_prefactor": 12.8}, {"step": "Rh(Cp)* → Rh* + (Cp)*", "rev-vdW-DF2": [-0.43, 0.63, 5.9, 6.9, 7.6], "r²SCAN+rVV10": [-0.52, 0.53, 6.9, 7.7, 8.3], "optB88-vdW": [-0.39, 0.69, 5.3, 6.4, 7.2], "RPBE": [0.15, 1.29, -1.1, 1.1, 2.7], "bonds_at_the_saddle": "Rh–C 3.10 Å", "log10_prefactor": 12.4}, {"step": "CCHCHC* → CHCHC* + C*", "times": "1/2", "rev-vdW-DF2": [0.09, 1.32, -0.6, 1.8, 3.5], "r²SCAN+rVV10": [-0.02, 1.3, -0.4, 1.9, 3.6], "optB88-vdW": [0.11, 1.35, -0.9, 1.6, 3.3], "RPBE": [0.13, 1.38, -1.2, 1.3, 3.0], "bonds_at_the_saddle": "C–C 1.78 Å", "log10_prefactor": 13.4}, {"step": "CHCHC* → C2H2* + C*", "times": "1/2", "rev-vdW-DF2": [-1.18, 0.28, 10.6, 11.0, 11.3], "r²SCAN+rVV10": [-1.29, 0.26, 10.9, 11.2, 11.5], "optB88-vdW": [-1.09, 0.41, 9.1, 9.8, 10.3], "RPBE": [-1.07, 0.4, 9.3, 10.0, 10.4], "bonds_at_the_saddle": "C–C 1.74 Å", "log10_prefactor": 13.5}, {"step": "C2H4* → C2H4(g)", "times": "2", "rev-vdW-DF2": [1.43, 1.43, 1.3, 3.9, 5.6], "r²SCAN+rVV10": [1.67, 1.67, -1.2, 1.8, 3.9], "optB88-vdW": [1.4, 1.4, 1.7, 4.2, 5.9], "RPBE": [0.66, 0.66, 9.5, 10.6, 11.4], "log10_prefactor": 16.5}, {"step": "C2H2* → CHC* + H*", "times": "1/2", "rev-vdW-DF2": [0.09, 0.79, 6.3, 7.5, 8.4], "r²SCAN+rVV10": [-0.01, 0.75, 6.7, 7.9, 8.7], "optB88-vdW": [0.17, 0.86, 5.4, 6.9, 7.9], "RPBE": [0.16, 0.84, 5.7, 7.1, 8.1], "bonds_at_the_saddle": "C–H 1.54 Å", "log10_prefactor": 14.5}, {"step": "CHC* → C2* + H*", "times": "1/2", "rev-vdW-DF2": [0.84, 1.5, -1.5, 1.1, 2.9], "r²SCAN+rVV10": [0.73, 1.49, -1.4, 1.2, 3.0], "optB88-vdW": [0.82, 1.49, -1.4, 1.1, 3.0], "RPBE": [0.9, 1.55, -2.1, 0.6, 2.5], "bonds_at_the_saddle": "C–H 1.63 Å", "log10_prefactor": 14.3}, {"step": "(Cp)* + H* → CpH*", "rev-vdW-DF2": [0.73, 0.92, 2.6, 4.4, 5.6], "r²SCAN+rVV10": [0.81, 0.98, 2.0, 3.8, 5.1], "optB88-vdW": [0.69, 0.95, 2.3, 4.1, 5.4], "RPBE": [0.64, 0.89, 2.9, 4.6, 5.8], "bonds_at_the_saddle": "C–H 1.33 Å", "log10_prefactor": 12.5}, {"step": "CpH* → CpH(g)", "rev-vdW-DF2": [2.64, 2.64, -10.1, -5.2, -1.8], "r²SCAN+rVV10": [3.05, 3.05, -14.4, -8.8, -4.9], "optB88-vdW": [2.53, 2.53, -8.9, -4.2, -1.0], "RPBE": [1.14, 1.14, 5.9, 8.0, 9.4], "log10_prefactor": 18.0}, {"step": "C2* → 2 C*", "times": "1/2", "rev-vdW-DF2": [-1.88, 0.79, 4.3, 5.7, 6.7], "r²SCAN+rVV10": [-2.01, 0.79, 4.3, 5.7, 6.7], "optB88-vdW": [-1.68, 0.91, 3.0, 4.6, 5.8], "RPBE": [-1.75, 0.85, 3.7, 5.2, 6.3], "bonds_at_the_saddle": "C–C 1.80 Å", "log10_prefactor": 12.7}, {"step": "Rh* → Rh(s)", "reaction_energy_eV": {"rev-vdW-DF2": -0.83, "r²SCAN+rVV10": -0.84, "optB88-vdW": -0.76, "RPBE": -0.67}}]}, {"dose": "CH3OH", "sum": "1/2 CH3OH(g) + 2 C* → 1/2 CCHCHC* + 1/2 HCHO(g)", "steps": [{"step": "CH3OH(g) → CH3OH*", "times": "1/2", "rev-vdW-DF2": [-0.67, 0.0, 5.2, 5.1, 5.1], "r²SCAN+rVV10": [-0.83, 0.0, 5.2, 5.1, 5.1], "optB88-vdW": [-0.71, 0.0, 5.2, 5.1, 5.1], "RPBE": [-0.08, 0.0, 2.6, 2.7, 2.8]}, {"step": "CH3OH* → CH3O* + H*", "times": "1/2", "rev-vdW-DF2": [-0.36, 0.46, 9.4, 9.9, 10.3], "r²SCAN+rVV10": [-0.49, 0.46, 9.4, 9.9, 10.3], "optB88-vdW": [-0.35, 0.52, 8.9, 9.5, 9.9], "RPBE": [-0.13, 0.68, 7.1, 8.0, 8.6], "bonds_at_the_saddle": "O–H 1.33 Å", "log10_prefactor": 14.0}, {"step": "CH3O* → HCHO* + H*", "times": "1/2", "rev-vdW-DF2": [-0.36, 0.51, 8.5, 9.2, 9.7], "r²SCAN+rVV10": [-0.49, 0.47, 8.9, 9.5, 10.0], "optB88-vdW": [-0.22, 0.6, 7.6, 8.4, 9.1], "RPBE": [-0.09, 0.67, 6.8, 7.8, 8.5], "bonds_at_the_saddle": "C–H 1.60 Å", "log10_prefactor": 13.7}, {"step": "HCHO* → HCHO(g)", "times": "1/2", "rev-vdW-DF2": [1.52, 1.52, 1.5, 4.2, 6.1], "r²SCAN+rVV10": [1.85, 1.85, -2.1, 1.3, 3.6], "optB88-vdW": [1.44, 1.44, 2.3, 4.9, 6.7], "RPBE": [0.63, 0.63, 10.9, 12.0, 12.7], "log10_prefactor": 17.6}, {"step": "2 C* → C2*", "times": "1/2", "rev-vdW-DF2": [1.88, 2.67, -15.5, -10.6, -7.1], "r²SCAN+rVV10": [2.01, 2.8, -16.9, -11.7, -8.0], "optB88-vdW": [1.68, 2.59, -14.7, -9.9, -6.5], "RPBE": [1.75, 2.6, -14.7, -9.9, -6.5], "bonds_at_the_saddle": "C–C 1.80 Å", "log10_prefactor": 12.9}, {"step": "C2* + H* → CHC*", "times": "1/2", "rev-vdW-DF2": [-0.84, 0.66, 5.7, 6.9, 7.8], "r²SCAN+rVV10": [-0.73, 0.76, 4.6, 6.1, 7.1], "optB88-vdW": [-0.82, 0.67, 5.6, 6.8, 7.7], "RPBE": [-0.9, 0.65, 5.8, 7.0, 7.8], "bonds_at_the_saddle": "C–H 1.63 Å", "log10_prefactor": 12.7}, {"step": "CHC* + H* → C2H2*", "times": "1/2", "rev-vdW-DF2": [-0.09, 0.69, 5.5, 6.8, 7.7], "r²SCAN+rVV10": [0.01, 0.76, 4.8, 6.2, 7.2], "optB88-vdW": [-0.17, 0.69, 5.4, 6.7, 7.7], "RPBE": [-0.16, 0.68, 5.6, 6.9, 7.8], "bonds_at_the_saddle": "C–H 1.54 Å", "log10_prefactor": 12.8}, {"step": "C2H2* + C* → CHCHC*", "times": "1/2", "rev-vdW-DF2": [1.18, 1.46, -2.5, 0.2, 2.1], "r²SCAN+rVV10": [1.29, 1.55, -3.4, -0.6, 1.4], "optB88-vdW": [1.09, 1.51, -3.0, -0.3, 1.7], "RPBE": [1.07, 1.47, -2.6, 0.1, 2.0], "bonds_at_the_saddle": "C–C 1.74 Å", "log10_prefactor": 13.0}, {"step": "CHCHC* + C* → CCHCHC*", "times": "1/2", "rev-vdW-DF2": [-0.09, 1.22, -0.4, 1.9, 3.5], "r²SCAN+rVV10": [0.02, 1.33, -1.5, 1.0, 2.7], "optB88-vdW": [-0.11, 1.23, -0.5, 1.8, 3.4], "RPBE": [-0.13, 1.25, -0.7, 1.7, 3.3], "bonds_at_the_saddle": "C–C 1.78 Å", "log10_prefactor": 12.6}]}]}, "competing_reactions": {"fastest_steps_of_each_reactant_and_ligand": {"Rh(C2H4)2(Cp)*": [{"step": "Rh(C2H4)2(Cp)* → Rh(C2H4)(Cp)* + C2H4*", "values": "as above"}, {"step": "Rh(C2H4)2(Cp)* → Rh(C2H4)2* + (Cp)*", "rev-vdW-DF2": [-1.25, 0.21, 10.4, 10.8, 11.1], "r²SCAN+rVV10": [-1.26, 0.25, 10.0, 10.5, 10.9], "optB88-vdW": [-1.31, 0.12, 11.4, 11.6, 11.8], "RPBE": [-1.47, 0.06, 12.0, 12.1, 12.2], "bonds_at_the_saddle": "Rh–C 2.81 Å", "log10_prefactor": 12.7}, {"step": "Rh(C2H4)2(Cp)* → Rh(cyclo[CCHCHCHCH])(C2H4)2* + H*", "rev-vdW-DF2": [-0.63, 0.44, 9.4, 9.9, 10.3], "r²SCAN+rVV10": [-0.61, 0.38, 10.0, 10.4, 10.7], "optB88-vdW": [-0.64, 0.54, 8.4, 9.1, 9.6], "RPBE": [-0.64, 0.64, 7.3, 8.1, 8.8], "bonds_at_the_saddle": "C–H 1.54 Å", "log10_prefactor": 13.8}, {"step": "Rh(C2H4)2(Cp)* → Rh(C2H4)2Cp(g)", "rev-vdW-DF2": [3.41, 3.41, -19.1, -12.6, -8.1], "r²SCAN+rVV10": [4.07, 4.07, -26.1, -18.4, -13.0], "optB88-vdW": [3.25, 3.25, -17.3, -11.2, -6.9], "RPBE": [0.74, 0.74, 9.3, 10.8, 11.9], "log10_prefactor": 17.4}], "CH3OH*": [{"step": "CH3OH* → CH3OH(g)", "rev-vdW-DF2": [0.67, 0.67, 9.3, 10.3, 11.1], "r²SCAN+rVV10": [0.83, 0.83, 7.6, 9.0, 9.9], "optB88-vdW": [0.71, 0.71, 8.9, 10.0, 10.7], "RPBE": [0.08, 0.08, 13.0, 13.1, 13.1], "log10_prefactor": 16.2}, {"step": "CH3OH* → CH3O* + H*", "values": "as above"}, {"step": "CH3OH* → CH2OH* + H*", "rev-vdW-DF2": [-0.23, 0.48, 8.1, 8.7, 9.1], "r²SCAN+rVV10": [-0.34, 0.43, 8.6, 9.1, 9.5], "optB88-vdW": [-0.16, 0.58, 7.0, 7.8, 8.4], "RPBE": [0.04, 0.72, 5.6, 6.6, 7.4], "bonds_at_the_saddle": "C–H 1.45 Å", "log10_prefactor": 12.9}], "C2H4*": [{"step": "C2H4* → CH2CH* + H*", "rev-vdW-DF2": [-0.2, 0.38, 10.0, 10.4, 10.7], "r²SCAN+rVV10": [-0.32, 0.3, 10.9, 11.2, 11.4], "optB88-vdW": [-0.06, 0.52, 8.5, 9.2, 9.7], "RPBE": [0.02, 0.57, 8.0, 8.8, 9.3], "bonds_at_the_saddle": "C–H 1.56 Å", "log10_prefactor": 13.8}, {"step": "C2H4* → C2H4(g)", "values": "as above"}, {"step": "C2H4* → 2 CH2*", "rev-vdW-DF2": [0.19, 1.16, 1.0, 3.0, 4.4], "r²SCAN+rVV10": [-0.02, 1.15, 1.1, 3.1, 4.5], "optB88-vdW": [0.45, 1.23, 0.2, 2.4, 3.9], "RPBE": [0.47, 1.29, -0.3, 1.9, 3.5], "bonds_at_the_saddle": "C–C 2.04 Å", "log10_prefactor": 13.2}], "(Cp)*": [{"step": "(Cp)* → CHCHCHCHCH*", "rev-vdW-DF2": [0.54, 1.02, 2.1, 3.9, 5.2], "r²SCAN+rVV10": [0.43, 1.01, 2.1, 3.9, 5.2], "optB88-vdW": [0.61, 1.06, 1.7, 3.6, 4.9], "RPBE": [0.67, 1.07, 1.6, 3.5, 4.8], "bonds_at_the_saddle": "C–C 2.03 Å", "log10_prefactor": 12.8}, {"step": "(Cp)* → cyclo[CCHCHCHCH]* + H*", "rev-vdW-DF2": [0.83, 1.32, 0.3, 2.5, 4.1], "r²SCAN+rVV10": [0.79, 1.3, 0.5, 2.7, 4.2], "optB88-vdW": [0.85, 1.41, -0.7, 1.7, 3.4], "RPBE": [0.87, 1.39, -0.4, 1.9, 3.6], "bonds_at_the_saddle": "C–H 1.68 Å", "log10_prefactor": 14.1}]}, "the_precursor_alone": {"about": "One dose and purge of the precursor on the clean face at 400 °C, in rev-vdW-DF2's simulation.", "gases_given_off_less_taken_up_per_nm2": {"H2(g)": 8.3, "Rh(C2H4)2Cp(g)": -1.8, "C2H4(g)": 0.83, "CpH(g)": 0.015}, "left_on_each_nm2": {"C*": 7.5, "CCHCHC*": 1.4, "CHCCHC*": 0.41}, "one_of_its_routes": "Rh(C2H4)2Cp(g) → Rh(s) + CHCCHC* + 2 C2H4(g) + 3/2 H2(g) + C*", "steps": [{"step": "Rh(C2H4)2Cp(g) → Rh(C2H4)2(Cp)*", "values": "as above"}, {"step": "Rh(C2H4)2(Cp)* → Rh(C2H4)(Cp)* + C2H4*", "values": "as above"}, {"step": "Rh(C2H4)(Cp)* → Rh(Cp)* + C2H4*", "values": "as above"}, {"step": "Rh(Cp)* → Rh* + (Cp)*", "values": "as above"}, {"step": "(Cp)* → CHCHCHCHCH*", "values": "as above"}, {"step": "CHCHCHCHCH* → CHCHCCHCH* + H*", "rev-vdW-DF2": [-0.42, 0.14, 12.4, 12.6, 12.7], "r²SCAN+rVV10": [-0.47, 0.14, 12.5, 12.6, 12.7], "optB88-vdW": [-0.42, 0.17, 12.1, 12.3, 12.5], "RPBE": [-0.39, 0.18, 12.0, 12.2, 12.4], "bonds_at_the_saddle": "C–H 1.53 Å", "log10_prefactor": 13.8}, {"step": "CHCHCCHCH* → CHCHCCHC* + H*", "rev-vdW-DF2": [0.38, 0.99, 3.9, 5.5, 6.7], "r²SCAN+rVV10": [0.3, 0.96, 4.2, 5.8, 6.9], "optB88-vdW": [0.46, 1.07, 3.0, 4.8, 6.1], "RPBE": [0.43, 1.03, 3.4, 5.2, 6.4], "bonds_at_the_saddle": "C–H 1.59 Å", "log10_prefactor": 14.2}, {"step": "CHCHCCHC* → CHCCHC* + CH*", "rev-vdW-DF2": [-0.61, 0.96, 4.0, 5.7, 6.8], "r²SCAN+rVV10": [-0.67, 1.0, 3.6, 5.3, 6.5], "optB88-vdW": [-0.46, 1.14, 2.1, 4.1, 5.5], "RPBE": [-0.57, 1.03, 3.3, 5.1, 6.3], "bonds_at_the_saddle": "C–C 1.71 Å", "log10_prefactor": 14.1}, {"step": "C2H4* → C2H4(g)", "times": "2", "values": "as above"}, {"step": "CH* → C* + H*", "rev-vdW-DF2": [-0.2, 0.64, 7.6, 8.6, 9.3], "r²SCAN+rVV10": [-0.31, 0.61, 8.0, 9.0, 9.6], "optB88-vdW": [-0.14, 0.74, 6.7, 7.8, 8.7], "RPBE": [-0.11, 0.73, 6.7, 7.9, 8.7], "bonds_at_the_saddle": "C–H 1.39 Å", "log10_prefactor": 14.3}, {"step": "2 H* → H2*, with no saddle by assumption", "times": "3/2", "note": "Many starts of H2* fell apart as they relaxed on the learned potential PET-MAD, so the simulation lets it split and rejoin with no saddle, beside any path that has one. DFT didn't test that.", "reaction_energy_eV": {"rev-vdW-DF2": 0.99, "r²SCAN+rVV10": 1.2, "optB88-vdW": 0.89, "RPBE": 0.8}}, {"step": "H2* → H2(g)", "times": "3/2", "rev-vdW-DF2": [0.05, 0.05, 11.3, 11.2, 11.2], "r²SCAN+rVV10": [0.08, 0.08, 11.0, 11.0, 11.0], "optB88-vdW": [0.07, 0.07, 11.1, 11.1, 11.1], "RPBE": [-0.05, 0.0, 12.4, 12.1, 11.9], "log10_prefactor": 11.7}, {"step": "Rh* → Rh(s)", "values": "as above"}]}, "by_thermodynamics": {"about": "Each reactant's most favourable overall reaction by itself or with the film, whatever its rate, among the calculated solids and this network's gases, by rev-vdW-DF2's free energy at 300 °C.", "Rh(C2H4)2Cp": {"reaction": "Rh(C2H4)2Cp(g) → Rh(s) + 23/4 C(s) + 13/4 CH4(g)", "electronic energy, and free energy at 200, 300 and 400 °C with each gas at 1 bar, in eV": {"rev-vdW-DF2": [-4.73, -6.01, -6.25, -6.48], "r²SCAN+rVV10": [-4.85, -6.12, -6.36, -6.59], "optB88-vdW": [-4.82, -6.1, -6.34, -6.57], "RPBE": [-3.99, -5.27, -5.51, -5.74]}, "agreement": "The functionals agree on the sign at 300 °C, where they differ by up to 0.85 eV, or 14% of its mean size."}, "CH3OH": {"reaction": "CH3OH(g) → 1/4 CO2(g) + 3/4 CH4(g) + 1/2 H2O(g)", "electronic energy, and free energy at 200, 300 and 400 °C with each gas at 1 bar, in eV": {"rev-vdW-DF2": [-0.68, -0.99, -1.04, -1.09], "r²SCAN+rVV10": [-0.7, -1.01, -1.06, -1.11], "optB88-vdW": [-0.68, -0.99, -1.04, -1.1], "RPBE": [-0.78, -1.09, -1.15, -1.2]}, "agreement": "The functionals agree on the sign at 300 °C, where they differ by up to 0.11 eV, or 10% of its mean size."}}, "decomposition_in_the_gas": {"method": "Single points in Gaussian bases in our DFT code, on PBE0-D3(BJ) structures, for the single steps that a search with the learned potential OrbMol-v2 found likeliest. Saddles have transition-state theory's rates, and bonds that break without one a ceiling, from rejoining at every collision. The rates are for 10 Pa of the vapour in 100 Pa of N2, and are forward ones alone, so less is lost where the products rejoin. Surfaces, chains and routes of several steps aren't counted, and can be far faster. Against 5 measured rates of silanes' and aluminium alkyls' eliminations at high pressure, the rates were off by a mean factor of 18.1 in ωB97M-V, 19.8 in PBE0-D3(BJ) and 86.0 in r²SCAN-D4. As free-energy barriers, in ωB97M-V, 8 differences between them of over 0.2 eV (0.68 on average) were 29% off, and 100% had the right sign. So ωB97M-V missed our pass mark (tenfold, with differences under 50% off and 85% right in sign). No transition metal's rate was checked, nor the slowing at low pressure. These rates aren't in the simulation.", "Rh(C2H4)2Cp": {"fastest_at_400_°C": "Rh(C2H4)2Cp → Rh(C2H4)Cp + C2H4", "log10 of a ceiling on the calculated channels' forward rate per second at 200, 300 and 400 °C": {"ωB97M-V": [0.8, 3.8, 5.6], "PBE0-D3(BJ)": [-0.7, 2.6, 4.8], "r²SCAN-D4": [-1.7, 1.7, 4.1], "ωB97M(2)": [-1.8, 1.7, 4.1], "CCSD(T)": [-0.9, 2.4, 4.7]}}, "CH3OH": {"fastest_at_400_°C": "CH3OH → CH3 + OH", "log10 of a ceiling on the calculated channels' forward rate per second at 200, 300 and 400 °C": {"ωB97M-V": [-27.2, -20.1, -15.0], "PBE0-D3(BJ)": [-26.3, -19.3, -14.4], "r²SCAN-D4": [-24.5, -17.9, -13.2], "ωB97M(2)": [-27.5, -20.3, -15.2], "CCSD(T)": [-26.8, -19.7, -14.8]}}}}, "simulated_growth": {"about": "Simulated every 25 °C. Growth is the metal's atoms a nm² in the last cycle, and counts from 0.15. It's unlimited, as in chemical vapour deposition, if it's over 30 or if a dose of the precursor by itself still deposits over a quarter as much after 200 to 1,900 s of it, on the shared steps, which lack any traps or routes that this cycle's add. That deposit may then still be changing, by tenfold or more. What one reactant deposits otherwise is named at about that share, and etching is a net loss of the metal. Such rates assume an endless supply of gas. Self-limited growth needn't be saturated, since the cycle may clear the residues that stop a reactant by itself. A window is where growth is self-limited, the metal's share of the deposit is within 9 at.% of the film's, the precursor doesn't go on depositing with its residues, and no foreign solid is named. One is named only if it's favoured at the end of every dose (in unlimited growth, of the precursor's), among the elements and the incomplete set of compounds, nearly all binary, that were calculated. The face also has to hold over one atom a nm² of each of its foreign elements, even if only in whole ligands, so a solid may be favoured within a window too. Of several, the one that gains most for each of its atoms is named, though another may be more stable. All four functionals put every checked deposition from a halide, a carbonyl or RuO4 too far uphill, by about half of its enthalpy's mean size, so a lack of growth, or etching, may be false even where they agree.", "doubt": "As the precursor lands, a ligand already lets go of much of its hold on the metal, so its binding includes that, and its first barriers aren't those of the whole molecule. Whether a search finds such a form is partly chance, and can make similar precursors' binding differ by over 2 eV. The precursor's carbon has no sink in the model's main runs, so any that stays shuts the face, and limits the growth by assumption. A lack of deposition by the precursor alone, or a window's upper end, is therefore no sign that it's stable. In the other limit, if its carbon can also become graphite with no barrier, which may be too easy, the precursor alone first goes on depositing at 225 °C in rev-vdW-DF2. Only bare C atoms and chains become graphite, so any other fragments can jam the face, and delay that by over 100 K. Near or below the simulated amounts of C*, DFT's layers rebuild the face or react, so their saturation is unsure, and a real face may go on reacting.", "rev-vdW-DF2": {"outcomes": {"50 to 650 °C": "no growth of Rh, with solid C favoured"}, "°C": [100, 150, 200, 250, 300, 350, 400], "Rh in a cycle": [0, 0, 0, 0, 0, 0, 0], "Rh from the precursor alone, with no sink for its carbon": [0, 0, 0, 0, 0, 0, 0], "Rh from the precursor alone, if its residues can form solids, and its carbon graphite, with no barrier": [0, 0.025, 0.077, 7.5, 64, 42, 62], "C left in broken ligands by its first dose": [13, 15, 15, 15, 15, 15, 15], "at_400_°C_where_the_cycles_give_no_growth": {"left_on_each_nm2": {"C*": 12, "CCHCHC*": 0.56}}}, "r²SCAN+rVV10": {"outcomes": {"50 to 650 °C": "no growth of Rh, with solid C favoured"}, "°C": [100, 150, 200, 250, 300, 350, 400], "Rh in a cycle": [0, 0, 0, 0, 0, 0, 0], "Rh from the precursor alone, with no sink for its carbon": [0, 0, 0, 0, 0, 0, 0], "Rh from the precursor alone, if its residues can form solids, and its carbon graphite, with no barrier": [0, 0.026, 0.044, 0.22, 26, 51, 37], "C left in broken ligands by its first dose": [14, 16, 15, 15, 15, 15, 15], "at_400_°C_where_the_cycles_give_no_growth": {"left_on_each_nm2": {"C*": 10, "CCHCHC*": 1.1}}}, "optB88-vdW": {"outcomes": {"50 to 650 °C": "no growth of Rh, with solid C favoured"}, "°C": [100, 150, 200, 250, 300, 350, 400], "Rh in a cycle": [0, 0, 0, 0, 0, 0, 0], "Rh from the precursor alone, with no sink for its carbon": [0, 0, 0, 0, 0, 0, 0], "Rh from the precursor alone, if its residues can form solids, and its carbon graphite, with no barrier": [0, 0.033, 0.74, 7.7, 78, 190, 260], "C left in broken ligands by its first dose": [8.1, 16, 15, 15, 15, 16, 15], "at_400_°C_where_the_cycles_give_no_growth": {"left_on_each_nm2": {"C*": 11, "CCHCHC*": 0.55}}}, "RPBE": {"outcomes": {"50 to 650 °C": "no growth of Rh, with solid C favoured"}, "°C": [100, 150, 200, 250, 300, 350, 400], "Rh in a cycle": [0, 0, 0, 0, 0, 0, 0], "Rh from the precursor alone, with no sink for its carbon": [0, 0, 0, 0, 0, 0, 0], "Rh from the precursor alone, if its residues can form solids, and its carbon graphite, with no barrier": [0.029, 0.0087, 0.52, 2.6, 2.1, 1.8, 1.6], "C left in broken ligands by its first dose": [3.6, 13, 11, 8.6, 7.3, 6.9, 6.9], "at_400_°C_where_the_cycles_give_no_growth": {"left_on_each_nm2": {"C*": 6.9}, "most_limiting_step": "The face is still slowly filling with C, of which the doses remove less than they bring."}}, "rev-vdW-DF2, if every adsorbate crowds every other": {"50 to 650 °C": "no growth of Rh, with solid C favoured"}}, "one_simulated_cycle": {"about": "Cycle 100 of rev-vdW-DF2's simulation at 400 °C, on each nm². Only the largest amounts are given.", "doses": [{"dose": "Rh(C2H4)2Cp", "gases_given_off_less_taken_up": {}, "left_after_its_purge": {"C*": 12, "CCHCHC*": 0.56}}, {"dose": "CH3OH", "gases_given_off_less_taken_up": {"CH3OH(g)": -0.012, "HCHO(g)": 0.011, "H2(g)": 0.0091}, "left_after_its_purge": {"C*": 12, "CCHCHC*": 0.56}}]}, "simulated_window_up_to_400_°C": {"rev-vdW-DF2": "none", "r²SCAN+rVV10": "none", "optB88-vdW": "none", "RPBE": "none", "agreement": "No functional has one.", "rev-vdW-DF2, if every adsorbate crowds every other": "none"}}